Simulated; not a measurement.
{"formula": "CsRb(NH2)2", "space_group": "Pm", "property": "effective masses", "method": {"name": "r²SCAN+rVV10 without spin–orbit coupling or phonons, as the bare bands' conductivity masses, averaged over each edge's carriers at 300 K", "program": "The DFT code and BoltzTraP2 26.3.1", "known_error": "In our tests against HSE06 with spin–orbit coupling, r²SCAN's mean masses were 8% off for the electrons of 12 semiconductors and 13% off for the holes of nine, which were mostly too light."}, "notes": ["The layers lie in the ab plane.", "By the lengths of its bonds it only just counts as layered, so the mass within its layers needn't be that of separate sheets.", "A carrier's mass is the harmonic mean over directions.", "The distance to the next band is the least at one k-point, among the states within 0.1 eV of the edge.", "Coordinates of k are in the reciprocal axes of the conventional cell.", "The remaining notes are on the crystal's structure and ground state.", "The gap in r²SCAN+rVV10 is typically 20 to 30% too narrow, by our tests."], "values": {"electron_mass_mₑ": 0.41, "electron_masses_by_direction_mₑ": {"at 16° from a": 0.37, "at 16° from the normal to the ab plane": 0.41, "along b": 0.46}, "electron_mass_within_layers_mₑ": 0.41, "electron_density_of_states_mass_mₑ": 0.4, "effective_density_of_conduction_states_at_300_K_per_cm3": 6.5e+18, "conduction_bottom_at": "Γ", "distance_to_the_next_conduction_band_eV": 0.96, "hole_mass_mₑ": 2.5, "hole_masses_by_direction_mₑ": {"along a": 1.3, "along b": 2.5, "normal to the ab plane": 19}, "hole_mass_within_layers_mₑ": 1.7, "hole_density_of_states_mass_mₑ": 4.7, "effective_density_of_valence_states_at_300_K_per_cm3": 2.6e+20, "valence_top_at": "zone-boundary point k = (0.5, 0.5, 0)", "distance_to_the_next_valence_band_eV": 0.19}, "structure": {"cell": {"a": 4.933, "b": 4.006, "c": 6.516, "beta": 98.68}, "sites": [["Cs", "1a", 0, 0, 0], ["Rb", "1b", 0.4114, 0.5, 0.6041], ["N", "1a", 0.9131, 0, 0.5315], ["N", "1b", 0.4763, 0.5, 0.0853], ["H", "2c", 0.5434, 0.3023, 0.1793], ["H", "2c", 0.8755, 0.1971, 0.4308]], "relaxed_in": "r²SCAN+rVV10", "starting_structure": "a calculated one from the Open Quantum Materials Database"}, "ground_state": {"method": "r²SCAN+rVV10", "program": "dft", "energy_above_hull_meV_per_atom": 7, "magnetic_order": "none"}, "notes_on_the_results": {"notes": ["The valence band comes within 0.02 eV of its top at Γ too."]}, "run_times": {"this_property": ["r²SCAN+rVV10 single point with band energies (8 atoms, 72 k-points, bands at 124 k-points): 13 s on 4 vCPUs (Intel Xeon).", "r²SCAN+rVV10 single point with band energies, 4 runs (8 atoms, 72 k-points): from 5 s (bands at 260 k-points) to 8 s (bands at 320 k-points) on 16 vCPUs (Intel Xeon), summing to 28 s.", "BoltzTraP2, band interpolation and Boltzmann transport (8 atoms, 3 bands, 635 irreducible k-points): 8 s on 4 vCPUs (AMD EPYC).", "Together these used 8.9 vCPU-minutes."]}}